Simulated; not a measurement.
{"formula": "LaAg3In2", "space_group": "C2/m", "property": "Bader charges", "method": {"name": "r²SCAN, with Bader's analysis of the density", "program": "our DFT code", "known_error": "In our tests on over 100 crystals, our DFT code's and VASP's mean charges of an element differed by 0.01 e in the median, and by about 0.3 e at most, in perchlorates, where our DFT code's match a calculation with all the electrons."}, "notes": ["Sites are numbered by element in the order of the structure's list, and are given only where an element's atoms differ by 0.05 e or more.", "A Bader charge is not an oxidation state: in a salt it's usually smaller, and in an alloy it also counts how the atoms share the space.", "Our own script averages the atoms' charges, and gives any maximum of the density on a bond between two like atoms of a non-metal or metalloid to those atoms.", "Electrons between the atoms, as in an electride, count as an atom's unless the density has a maximum there."], "caution": "The crystal's structure or ground state is in some doubt; see the notes after the results.", "structure": {"cell": {"a": 17.432, "b": 4.772, "c": 6.67, "beta": 102.16}, "sites": [["La", "4i", 0.1204, 0, 0.1491], ["Ag", "4i", 0.0688, 0, 0.6511], ["Ag", "4i", 0.3036, 0, 0.0803], ["Ag", "4i", 0.3682, 0, 0.4975], ["In", "4i", 0.2307, 0, 0.6604], ["In", "4i", 0.4853, 0, 0.2159]], "relaxed_in": "r²SCAN", "starting_structure": "a calculated one from the Alexandria database"}, "values": {"mean_charges_e": {"La": 1.48, "Ag": -0.47, "In": -0.04}, "charges_of_unlike_sites_e": {"Ag1": -0.44, "Ag2": -0.46, "Ag3": -0.51, "In1": 0.06, "In2": -0.13}, "mean_basin_volumes_Å3": {"La": 23.8, "Ag": 21.6, "In": 23.5}}, "ground_state": {"method": "r²SCAN", "program": "our DFT code", "energy_above_hull_meV_per_atom": 12, "magnetic_order": "none"}, "notes_on_the_results": {"notes": ["The remaining notes are on the crystal's structure and ground state.", "Another structure of this formula, one built by analogy with a form of LaAg₃Al₂, in space group Cmmm, lies 8 meV per atom below the crystal."]}, "run_times": {"this_property": ["Our DFT code, r²SCAN single point with Bader charges (12 atoms, 360 k-points): 35 s on 16 vCPUs (Intel Xeon)."]}}